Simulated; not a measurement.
{"material": "amorphous Si₅₉H₂₈C₁₃ at 1.970 g/cm³", "family": "covalent amorphous films", "design": {"base": "Si", "second": "H", "second_percent": 28, "third": "C", "third_percent": 13, "fourth": null, "fourth_percent": 0, "packing": 88}, "nominal_atomic_percent": {"C": 13.0, "H": 28.0, "Si": 59.0}, "method": "One cell of this glass, which learned potentials quenched from the melt and DFT then relaxed. One cell's values scatter about the glass's. Springs hindered gas molecules from forming while it was hot, and where there is Si they also hinder any O from bonding to C or H. The density is an input. So fast a quench leaves far more dangling bonds than a real film has, and the composition may really crystallise or unmix. VASP then calculated the cells in r²SCAN+rVV10 at one k-point, without spin. A cell counts as relaxed if no force is over 0.15 eV/Å. A learned potential proposes how the ions follow a strain or a field, and directions in which it slides are pinned. That can leave one cell's modulus a fifth too high. The moduli are Voigt's averages, an upper bound. Neighbours are counted within 0.4 Å of the sum of their covalent radii but not across four-membered rings, and their means are over the atoms other than hydrogen. The mean bond length averages each kind of bond's median, and leaves out bonds to hydrogen. The formation energy is from the elements' crystals and molecules, whose runs had their own cutoff and k-meshes, with no correction. The electrons' responses are plain r²SCAN's. The spectrum is of independent electrons on a finer mesh, with the empty bands raised by HSE06's shift. The index is at 633 nm, from ε∞ in a finite field, with that spectrum's dispersion. A defect's absorption can pull a cell's index below √ε∞.", "check_against_measurements": {"summary": "Against measurements on deposited films, at their measured densities, this method's mean error, and its root-mean-square error in a change, were: Young's modulus 15% high and 31% (9 cases, and 4 with no value); index 31% high and 76% (10 cases, and 7 with no value); dielectric constant κ 4% low and 23% (13 cases, and 1 with no value). Over amorphous materials of all sorts, they were 1% high and 2% for 50 bond lengths, and 1% high and 13% for 53 coordination numbers. The index did no better than predicting no change. No formation energy or thermal conductivity was compared.", "properties": {"Young's modulus": {"bar": "missed, with an error in a change of 31%, against a bar of 22% and 143% for predicting no change", "least_change_taken_as_resolved": "37%"}, "dielectric constant κ": {"bar": "missed, with an error in a change of 23%, against a bar of 15% and 40% for predicting no change", "least_change_taken_as_resolved": "27%"}, "mean bond length": {"bar": "missed, with an error in a change of 2.7% among films, against a bar of 2% and 22% for predicting no change", "least_change_taken_as_resolved": "4%"}, "mean coordination number": {"bar": "missed, with an error in a change of 13% (15% among films), against a bar of 10% and 69% for predicting no change", "least_change_taken_as_resolved": "17%"}}, "failed": {"refractive index": "an error in a change of 76%, against a bar of 3.5% and 18% for predicting no change"}}, "caution": "Some of these results are doubtful; see the notes after them.", "atoms_in_the_cell": {"C": 16, "H": 34, "Si": 72}, "density_g_per_cm3": 1.97, "youngs_modulus_gpa": 84.066, "mean_coordination": 4.0, "mean_bond_length_angstrom": 2.273, "formation_energy_ev_per_atom": 0.162, "pressure_gpa": -0.769, "bulk_modulus_gpa": 52.704, "shear_modulus_gpa": 34.058, "hse06_gap_between_levels_at_gamma_ev": 0.514, "failures": ["It gave no response to a field. Its ε∞ was very uneven or far too large, as a level in the gap can make it, and is left out."], "structure_from_the_learned_potential": {"cubic_cell_side_angstrom": 12.376, "positions_angstrom": {"C": [[0.951, 12.182, 11.095], [4.363, 9.327, 2.089], [1.251, 10.789, 10.511], [4.144, 0.731, 1.022], [11.909, 0.366, 10.861], [3.401, 9.197, 3.254], [0.685, 1.272, 5.21], [4.85, 11.37, 5.093], [3.342, 3.212, 5.722], [3.675, 7.848, 9.089], [4.625, 7.549, 7.911], [4.768, 3.441, 5.223], [3.602, 12.342, 12.176], [3.961, 7.44, 10.54], [2.16, 8.723, 6.503], [10.963, 12.177, 11.976]], "H": [[5.026, 12.287, 5.661], [5.428, 2.692, 5.677], [2.934, 2.352, 5.196], [2.672, 10.01, 3.296], [4.05, 10.41, 10.113], [2.843, 8.263, 3.193], [3.944, 9.183, 4.196], [4.817, 3.207, 4.152], [3.837, 11.034, 5.305], [3.931, 3.321, 2.002], [1.083, 10.784, 9.431], [4.044, 8.4, 11.069], [4.841, 10.312, 2.071], [3.614, 1.668, 1.186], [1.457, 1.264, 5.975], [11.961, 1.456, 11.0], [2.129, 5.987, 4.805], [2.682, 4.051, 5.487], [1.132, 1.518, 4.246], [4.008, 0.145, 1.935], [2.203, 4.313, 3.201], [11.571, 12.136, 0.517], [2.939, 11.551, 0.161], [2.879, 8.775, 5.69], [2.755, 12.048, 7.774], [2.186, 9.665, 7.057], [3.482, 8.926, 9.094], [1.039, 12.093, 12.189], [4.419, 11.803, 11.692], [2.303, 10.538, 10.655], [0.285, 0.258, 5.148], [4.93, 11.621, 4.034], [3.819, 9.23, 1.141], [7.452, 4.426, 11.33]], "Si": [[5.263, 3.889, 8.433], [9.043, 7.283, 3.973], [10.604, 4.334, 2.301], [9.811, 9.367, 1.315], [3.417, 0.767, 8.564], [0.424, 8.273, 5.985], [2.36, 6.875, 11.482], [7.844, 2.211, 4.354], [7.459, 6.564, 9.086], [8.069, 8.686, 8.385], [3.266, 2.927, 7.595], [10.916, 8.458, 3.097], [6.185, 10.133, 5.618], [5.653, 0.281, 8.986], [5.681, 5.142, 5.318], [5.737, 8.04, 2.191], [0.258, 9.413, 11.337], [8.061, 11.398, 6.056], [11.492, 10.682, 7.565], [6.699, 4.819, 1.815], [3.228, 4.619, 2.167], [11.628, 2.435, 5.629], [11.486, 4.588, 4.54], [9.549, 2.246, 2.083], [8.797, 5.856, 2.117], [9.627, 11.514, 4.329], [5.983, 1.097, 0.767], [2.386, 3.194, 10.896], [7.498, 3.072, 7.632], [6.131, 4.829, 11.918], [7.843, 4.217, 5.574], [8.94, 0.037, 9.306], [10.812, 6.383, 11.356], [6.923, 10.205, 11.498], [2.706, 7.289, 7.604], [11.131, 9.756, 5.102], [5.068, 5.923, 3.049], [5.786, 6.827, 10.854], [1.286, 3.614, 8.746], [11.542, 2.422, 8.076], [7.193, 8.844, 3.847], [5.649, 6.034, 7.594], [12.051, 5.357, 0.775], [0.719, 6.379, 4.5], [8.528, 1.864, 10.709], [5.793, 9.077, 7.718], [11.235, 0.239, 9.024], [7.498, 0.688, 7.595], [9.426, 0.781, 0.178], [7.151, 2.592, 2.153], [8.303, 10.557, 2.621], [4.762, 3.457, 10.66], [6.188, 1.633, 10.862], [9.558, 5.519, 9.532], [0.778, 5.863, 8.218], [7.526, 11.783, 0.782], [9.496, 9.715, 6.846], [10.002, 1.402, 4.243], [9.431, 3.272, 9.047], [10.548, 10.34, 11.715], [0.334, 7.346, 10.168], [10.788, 6.279, 7.681], [11.75, 8.38, 8.099], [9.709, 5.699, 5.612], [8.776, 10.198, 10.115], [6.854, 8.094, 0.066], [2.523, 0.847, 10.829], [1.469, 8.382, 0.672], [9.088, 7.374, 0.357], [1.925, 4.823, 0.156], [5.461, 10.474, 9.643], [0.282, 7.141, 2.273]]}}, "structure_relaxed_by_dft": {"cubic_cell_side_angstrom": 12.376, "positions_angstrom": {"C": [[0.93, 12.145, 11.08], [4.45, 9.376, 2.112], [1.223, 10.737, 10.502], [4.085, 0.725, 1.022], [11.889, 0.337, 10.833], [3.479, 9.198, 3.269], [0.69, 1.259, 5.224], [4.852, 11.39, 5.091], [3.346, 3.193, 5.708], [3.65, 7.867, 9.125], [4.624, 7.575, 7.945], [4.774, 3.451, 5.209], [3.606, 12.341, 12.14], [3.945, 7.47, 10.58], [2.173, 8.683, 6.434], [10.938, 12.149, 11.942]], "H": [[5.012, 12.283, 5.708], [5.449, 2.715, 5.67], [2.939, 2.344, 5.158], [2.754, 10.016, 3.354], [3.996, 10.427, 10.108], [2.913, 8.267, 3.162], [4.034, 9.127, 4.207], [4.824, 3.221, 4.134], [3.826, 11.051, 5.25], [4.058, 3.369, 1.844], [1.072, 10.736, 9.415], [4.075, 8.439, 11.101], [4.957, 10.351, 2.153], [3.538, 1.659, 1.176], [1.465, 1.255, 5.993], [11.948, 1.432, 10.971], [2.144, 5.904, 4.737], [2.683, 4.041, 5.494], [1.143, 1.472, 4.251], [3.925, 0.121, 1.924], [2.294, 4.163, 3.175], [11.542, 12.094, 0.491], [2.996, 11.484, 0.083], [2.883, 8.727, 5.61], [2.738, 12.018, 7.789], [2.166, 9.65, 6.957], [3.438, 8.942, 9.116], [1.006, 12.058, 12.178], [4.462, 11.88, 11.636], [2.279, 10.477, 10.655], [0.265, 0.249, 5.192], [4.975, 11.68, 4.043], [3.918, 9.341, 1.151], [7.469, 4.419, 11.384]], "Si": [[5.226, 3.9, 8.453], [9.1, 7.335, 3.987], [10.596, 4.312, 2.305], [9.837, 9.394, 1.329], [3.396, 0.738, 8.574], [0.426, 8.174, 5.97], [2.314, 6.961, 11.515], [7.953, 2.45, 4.346], [7.422, 6.533, 9.101], [8.056, 8.648, 8.408], [3.25, 2.886, 7.583], [10.983, 8.51, 3.103], [6.175, 10.132, 5.626], [5.635, 0.261, 9.009], [5.632, 5.186, 5.325], [5.786, 8.044, 2.193], [0.208, 9.368, 11.349], [8.065, 11.375, 6.07], [11.471, 10.653, 7.582], [6.716, 4.839, 1.865], [3.263, 4.599, 2.128], [11.637, 2.447, 5.62], [11.474, 4.603, 4.538], [9.538, 2.235, 2.029], [8.821, 5.868, 2.156], [9.604, 11.543, 4.326], [5.933, 1.094, 0.795], [2.373, 3.203, 10.902], [7.456, 3.077, 7.633], [6.142, 4.838, 11.955], [7.822, 4.362, 5.649], [8.925, 0.022, 9.272], [10.817, 6.356, 11.369], [6.894, 10.199, 11.516], [2.722, 7.317, 7.613], [11.12, 9.773, 5.181], [5.053, 5.953, 3.057], [5.762, 6.823, 10.873], [1.285, 3.628, 8.725], [11.525, 2.414, 8.065], [7.217, 8.852, 3.86], [5.601, 6.033, 7.602], [12.034, 5.346, 0.795], [0.744, 6.343, 4.422], [8.496, 1.834, 10.687], [5.796, 9.098, 7.745], [11.228, 0.215, 8.988], [7.453, 0.677, 7.579], [9.408, 0.759, 0.149], [7.139, 2.586, 2.174], [8.292, 10.57, 2.619], [4.76, 3.47, 10.691], [6.158, 1.629, 10.872], [9.502, 5.486, 9.584], [0.761, 5.861, 8.127], [7.489, 11.792, 0.789], [9.467, 9.68, 6.877], [9.972, 1.451, 4.247], [9.416, 3.256, 9.049], [10.496, 10.311, 11.676], [0.358, 7.23, 10.142], [10.749, 6.3, 7.765], [11.843, 8.359, 8.124], [9.732, 5.772, 5.658], [8.719, 10.193, 10.1], [6.895, 8.071, 0.062], [2.498, 0.832, 10.819], [1.506, 8.574, 0.737], [9.131, 7.384, 0.388], [1.912, 4.866, 0.156], [5.419, 10.459, 9.672], [0.294, 7.167, 2.209]]}}, "notes_on_the_results": {"known_limit": "A later test found that the cells of amorphous Si₅₉H₂₈C₁₃ at 1.970 g/cm³ (a packing of 88) have partly unmixed. On average, Si is 88% of the atoms in a cell's richer half and 38% in the other, where a random mix would give about 66% and 52%. The means over the cells may therefore depend on their size, and needn't be a uniform film's. "}, "run_times": ["melt and quenches on learned NEPs in LAMMPS, and an anneal on PET-MAD-S 1.6, 6 runs (122 to 127 atoms): 4,939 to 5,544 s each on 4 vCPUs (AMD EPYC).", "r²SCAN+rVV10 relaxation in VASP, 6 runs (122 to 127 atoms): 523 to 855 s each on 16 vCPUs (AMD EPYC, Intel Xeon).", "r²SCAN response to a field in VASP, 3 runs (122 atoms): 1,526 to 2,131 s each on 16 vCPUs (AMD EPYC, Intel Xeon).", "r²SCAN+rVV10 force constants in VASP, 3 runs (122 atoms): 541 to 1,315 s each on 16 vCPUs (AMD EPYC, Intel Xeon).", "r²SCAN+rVV10 elastic constants in VASP, 6 runs (122 to 127 atoms): 1,065 to 2,391 s each on 16 vCPUs (AMD EPYC).", "HSE06 levels in VASP, 4 runs (122 to 127 atoms): 120 to 153 s each on 16 vCPUs (AMD EPYC, Intel Xeon).", "r²SCAN optical spectrum in VASP, 4 runs (122 to 127 atoms): 600 to 955 s each on 16 vCPUs (AMD EPYC, Intel Xeon).", "r²SCAN response to a field in VASP, with no result: 143 s on 16 vCPUs (AMD EPYC)."]}